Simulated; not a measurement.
{"formula": "AuSb2Se", "space_group": "Pmmm", "property": "relaxed structure and formation energy", "method": {"name": "r²SCAN", "program": "dft", "known_error": "On compounds other than oxides and halides in our tests, it missed measured formation enthalpies by 0.06 eV per atom and volumes by 1.6% on average. Its competing phases and elements may have used any of our builds. Put on one zero, their energies agreed within 0.13 meV per atom in nine of ten, but about one magnetic run in fifty ended in another state."}, "notes": ["The values with spin–orbit coupling rest on a further run, with no atom moved. All the others leave it out.", "The hull is built from a list of measured and predicted phases of these elements, in the same method. Most of those were relaxed by a learned potential and then loosely by DFT, which in a few left the potential's cell as it was.", "In our tests the cohesive energies of 22 transition metals missed by 0.4 eV per atom on average, and a compound carries its elements' errors in proportion.", "The states at the Fermi level are averaged over about 0.1 eV.", "A label such as Sb1 counts that element's sites, in the structure's order.", "The formation energy is relative to fcc Au, rhombohedral Sb and trigonal Se.", "Our list of phases has no other structure of this formula, so none was compared."], "structure": {"cell": {"a": 3.67, "b": 4.546, "c": 5.714}, "sites": [["Au", "1a", 0, 0, 0], ["Sb", "1c", 0, 0, 0.5], ["Sb", "1f", 0.5, 0.5, 0], ["Se", "1h", 0.5, 0.5, 0.5]], "relaxed_in": "r²SCAN", "before_relaxation": {"source": "a calculated one from the Alexandria database", "space_group": "Pmmm", "cell": {"a": 3.648, "b": 4.635, "c": 5.741}, "sites": [["Au", "1a", 0, 0, 0], ["Sb", "1c", 0, 0, 0.5], ["Sb", "1f", 0.5, 0.5, 0], ["Se", "1h", 0.5, 0.5, 0.5]]}}, "values": {"formation_energy_eV_per_atom": -0.047, "energy_above_hull_meV_per_atom": 107, "cohesive_energy_eV_per_atom": 2.81, "band_gap_eV": 0.0, "states_at_fermi_level_per_eV_per_atom": 0.39, "unenhanced_sommerfeld_coefficient_mJ_per_K2_per_mol_of_atoms": 0.92, "density_g_per_cm3": 9.05, "volume_Å3_per_atom": 23.83, "magnetic_order": "none", "formation_energy_with_spin_orbit_eV_per_atom": -0.045, "band_gap_with_spin_orbit_eV": 0.0, "states_at_fermi_level_with_spin_orbit_per_eV_per_atom": 0.4, "dimensions_of_bonding": 3, "is_polar": false, "nearest_neighbours_Å": {"Au–Sb": 2.86, "Sb–Se": 2.86}, "neighbours": {"Au": "6 Sb (2 at 2.86 and 4 at 2.92 Å) [octahedron, angles 78 to 102°]", "Sb1": "2 Au at 2.86 Å and 4 Se at 2.92 Å", "Sb2": "2 Se at 2.86 Å and 4 Au at 2.92 Å", "Se": "6 Sb (2 at 2.86 and 4 at 2.92 Å) [SeSb₆ octahedron, angles 78 to 102°]"}, "shortest_distances_of_other_pairs_Å": {"Au–Au": 3.67, "Sb–Sb": 3.67}, "lowest_mixture_of_other_formulas": [{"formula": "AuSb2", "space_group": "Pa-3", "share_of_atoms": 0.45, "formation_energy_eV_per_atom": -0.059, "structure_is_from": "the Materials Project"}, {"formula": "AuSbSe", "space_group": "C2/c", "share_of_atoms": 0.3, "formation_energy_eV_per_atom": -0.186, "structure_is_by_analogy": true}, {"formula": "Sb2Se3", "space_group": "Pnma", "share_of_atoms": 0.25, "formation_energy_eV_per_atom": -0.287, "structure_is_from": "the Materials Project"}], "energy_above_that_mixture_meV_per_atom": 107}, "notes_on_the_results": {"notes": ["DFT reaches this structure both by itself and after a learned potential has taken the relaxation's first steps. No distortion of lower symmetry was looked for, except any that an order of spins or orbitals brings, so the crystal may be unstable against one.", "Through its 4 Se, Sb1 shares edges with 4 Sb, and corners with 12 Sb (Sb–Se–Sb 90 to 180°). Through its 2 Se, Sb2 shares corners with 10 Sb (Sb–Se–Sb 90 to 180°). That count leaves out Au.", "No moments survive from a start with parallel spins."]}, "run_times": {"relaxation_and_ground_state": ["The learned potential PET-MAD, first guess at the structure, which DFT may not use (4 atoms): 13 s on 4 vCPUs (Intel Xeon).", "r²SCAN single point, 4 runs (4 atoms): from 5 s (96 k-points, spin-polarised) to 8 s (336 k-points, spin-polarised, light settings) on 4 vCPUs (Intel Xeon), summing to 24 s.", "r²SCAN relaxation, 3 runs (4 atoms): from 13 s (392 k-points, spin-polarised, 8 steps) to 20 s (2,268 k-points, 5 steps) on 16 vCPUs (Intel Xeon), summing to 47 s.", "r²SCAN relaxation, 2 runs (4 atoms): 6 s (160 k-points, 3 steps) and 19 s (400 k-points, 7 steps) on 4 vCPUs (Intel Xeon).", "r²SCAN single point with band energies (4 atoms, 480 k-points, bands at 370 k-points): 14 s on 4 vCPUs (Intel Xeon).", "r²SCAN single point with density of states (4 atoms, 2,106 k-points): 12 s on 16 vCPUs (Intel Xeon).", "r²SCAN+SOC single point with density of states (4 atoms, 2,106 k-points): 29 s on 16 vCPUs (Intel Xeon).", "Together these used 29 vCPU-minutes."]}}